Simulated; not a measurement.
{"formula": "MgCoBO4", "space_group": "Pnma", "property": "point defect", "of": {"defect": "N on O's site", "site": ["O", "4c", 0.4173, 0.25, 0.2526]}, "method": {"name": "r²SCAN supercell at one k-point, searched from several starting structures in PBEsol, corrected for its size, and set against HSE06's band edges", "program": "VASP 6.6.1, with our DFT code for the band edges and the permittivity, our DFT code for the search for higher spins, and pydefect 0.10.1 for the correction", "known_error": "Twenty-four acceptors' levels were 0.26 eV from measured ones on average, and mostly too deep; formation energies were 0.5 eV off for Schottky and Frenkel pairs, nearly all in halides, and a like calculation of neutral oxygen vacancies was 0.8 eV off."}, "notes": ["N₂ and O₂ are taken as no richer than at 1000 K and 1 bar, and all else is at 0 K.", "The remaining notes are on the crystal's structure and ground state.", "The gap in r²SCAN is typically 20 to 30% too narrow, by our tests."], "caution": "Some of these results are doubtful; see the notes after them.", "structure": {"cell": {"a": 9.837, "b": 5.682, "c": 4.319}, "sites": [["Mg", "4c", 0.2264, 0.25, 0.4898], ["Co", "4a", 0, 0, 0], ["B", "4c", 0.414, 0.25, 0.9151], ["O", "4c", 0.0532, 0.25, 0.7426], ["O", "4c", 0.4173, 0.25, 0.2526], ["O", "8d", 0.1501, 0.5398, 0.2782]], "relaxed_in": "r²SCAN", "starting_structure": "a guess, made by putting other elements into another crystal's structure, and relaxing or resizing it with learned potentials"}, "values": {"host_band_gap_eV": 4.4, "stable_charges": null, "transition_levels": [{"charges": "0/-1", "above_valence_band_eV": 2.88, "below_conduction_band_eV": 1.53}], "formation_energy_with_fermi_level_at_valence_band_top_eV": {"0": 3.25, "-1": 6.13}, "formation_energy_with_fermi_level_in_mid_gap_eV": 3.25, "growth_for_these_energies": {"favours_the_defect": "most", "chemical_potentials_from_elements_at_0_K_eV": {"N": -1.03, "O": -1.48}, "in_equilibrium_with": ["N₂ gas at 1000 K and 1 bar", "solid Mg₂B₂O₅ from the Materials Project", "solid Co₃O₄ from the Materials Project"]}, "unpaired_electrons": {"0": 1, "-1": 0}, "capture_of_a_carrier": {"charge_before": -1, "captures": "hole", "zero_phonon_line_eV": 2.88, "relaxation_energy_eV": 0.57, "mean_phonon_energy_meV": 88, "huang_rhys_factor": null, "classical_barrier_to_nonradiative_capture_eV": null, "emission_peak_if_radiative_eV": 2.3, "emission_width_at_300_K_eV": 0.55}}, "ground_state": {"method": "r²SCAN", "program": "our DFT code", "energy_above_hull_meV_per_atom": 0, "magnetic_order": "none"}, "notes_on_the_results": {"notes": ["Charges from +1 to −1 were calculated, in a supercell of 112 atoms whose images lie 10.3 Å apart. There, at one mean-value k-point, away from Γ, VASP relaxed ten defect structures with PBEsol, and then, with r²SCAN, the best at each charge that the defect held. A relaxation stops, often at its first step in the second functional, once it is predicted to gain under 4 meV more in the first or 8 meV in the second, and that gain is counted. One that runs out of steps may have up to 50 meV left. The size correction (after Kumagai and Oba) uses a static permittivity of 6.6 to 9.0 by axis. Of three sites it is on the one that is lowest at a charge of −1, by 0.37 and 1.17 eV in PBEsol. Its other charges were started only there, and on another site its levels may differ.", "Aligned by the mean electrostatic potential, HSE06's valence-band top lies 1.58 eV below r²SCAN's, and its conduction-band bottom 0.76 eV above r²SCAN's, whose gap is 2.07 eV with the supercell's settings. Unless it is said below, a deep level stays put while those edges move, so its depth changes by that edge's shift.", "At a charge of −1, it has 1 B at 1.46 Å, 2 Co at 1.89 Å and 1 Mg at 2.08 Å, where O had 1 B at 1.46 Å, 2 Co at 1.95 Å and 1 Mg at 2.14 Å. At a charge of 0, with one unpaired electron and 88% of the atoms' spin on one N and two Co, it has 1 B at 1.51 Å, 2 Co at 1.83 Å and 1 Mg at 2.28 Å, where O had 1 B at 1.46 Å, 2 Co at 1.95 Å and 1 Mg at 2.14 Å. At a charge of +1, with two unpaired electrons and 59% of the atoms' spin on two Co, it has 1 B at 1.53 Å, 2 Co at 1.83 Å and 1 Mg at 2.25 Å, where O had 1 B at 1.46 Å, 2 Co at 1.95 Å and 1 Mg at 2.14 Å.", "Where a closed shell's last filled and first empty orbitals lay close in energy and were at least partly localised, our DFT code relaxed it in r²SCAN both without spin and as a triplet. For the charge of +1, where they lay 0.07 eV apart, the triplet was then relaxed in VASP too, and there it lies 0.13 eV lower than the closed shell, and so takes its place. So the spin at +1 is unsure in r²SCAN. No state with opposed spins and no net moment was sought.", "At a charge of −1 the defect can capture a hole from the valence-band top, which frees 2.88 eV. The atoms then move, by 0.9 amu^½ Å in mass-weighted distance, and give 0.57 eV to phonons, so the emission peaks at 2.30 eV. Of that relaxation, 0.21 eV is the correction for the cell's size, mostly for the ions' polarisation beyond it. The motion and its forces are only those within the cell. By the forces that set off that motion, the phonons' mean energy is 88 meV. That makes the band 0.53 eV wide at half its height in the cold, and 0.55 eV at 300 K. The classical barrier to capture and the Huang–Rhys factor are too sensitive to the small forces that were left on the initial structure to be given. Any error in HSE06's gap passes into these energies. Stiff modes rule the phonons' mean energy, so a Huang–Rhys factor made from it would be a lower bound. The hole is taken from its band's edge, though by this method it first traps itself in this crystal, by 0.47 eV, which would lower the zero-phonon line by as much. In our tests in GaN, this method's emission peaks were 0.15 to 0.9 eV too low.", "This method gives each carrier all of its band edge's move from r²SCAN to HSE06, or none of it, though a carrier may really take a part. Carriers that several atoms near the defect share are given none, which may leave the calculated state too low at a charge of +1. So the energy at a charge of +1 turns on that, and isn't settled. That leaves the list of stable charges and the level (+1/0) unsettled.", "At a charge of +1, but for the move of the valence-band top to HSE06's, holes are bound hardly more deeply than in the perfect crystal, if at all, and may lie on the host. So that charge isn't counted. Whether a charge more positive than 0 is stable isn't known, since that turns on an energy that this method can't give.", "These numbers aren't settled, and are only for information. Counted from the valence-band top, the runs put the level (+1/0) at 1.41 eV.", "Each charge's spin was chosen at a k-point that splits degenerate levels, and in PBEsol unless another came close there or a triplet was run as above, so a higher one may be the true one. Only the nearest neighbours are listed, so longer bonds may be left out. The host's Co may turn high-spin beside a defect, which wasn't sought, so lower states may have been missed. HSE06 may make the gap of a non-magnetic compound of Co far too wide, as it does pyrite's by over 1 eV, so levels may lie nearer one edge or both than is given. The edges' error also passes into the formation energies of charged states, and of those with a shallow or localised carrier.", "With two or more holes, this defect may have a lower structure than the search found, since the atoms around it can then bond or move in more ways than were tried. So the values that this is likeliest to change aren't given, and the others are for the structures that were found."]}, "run_times": {"this_property": ["Our DFT code, r²SCAN single point (28 atoms, 40 k-points): 10 s on 4 vCPUs (Intel Xeon).", "Our DFT code, HSE06 single point with band energies (28 atoms, 48 k-points, bands at 2 k-points): 2.0 min on 16 vCPUs (Intel Xeon).", "Our DFT code, r²SCAN single point with band energies (28 atoms, 105 k-points, bands at 4 k-points): 15 s on 4 vCPUs (Intel Xeon).", "Our DFT code, r²SCAN DFPT Γ-point phonons, permittivity and Born charges with their ground state (28 atoms, 60 k-points, further k-points of its own for the field's response): 1.7 min on 16 vCPUs (Intel Xeon).", "pydefect, finite-size charge corrections, 20 runs: 2 to 5 s each on 4 vCPUs (AMD EPYC), summing to 55 s.", "Our DFT code, r²SCAN relaxation of a supercell's atoms, to compare its spins, 2 runs (112 atoms, 1 k-point): 4.1 min (3 steps) and 21 min (spin-polarised, 4 steps) on 4 vCPUs (Intel Xeon).", "Its runs, timed or not, include those on the perfect crystal, and any on an element, but not those behind its hull of competing phases."]}}